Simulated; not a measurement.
{"formula": "Bi2O2(SeO3)", "space_group": "Aem2", "property": "Seebeck coefficient against doping and temperature", "of": {"carriers": "electrons"}, "method": {"name": "Boltzmann equation at a constant relaxation time, on r²SCAN's bands with spin–orbit coupling and without rVV10", "program": "The DFT code and BoltzTraP2 26.3.1", "known_error": "In our only tests with gaps over 1 eV in r²SCAN, on three oxides and TiCoSb, whose gaps reach 2.2 eV, it fell short of all 14 measured coefficients, typically by a third. Our checks add no k-points between the lines that a note describes, so a value can occasionally be off by several times what they show, above all where many bands cross near an edge, as in a supercell."}, "notes": ["Each mass is that of one parabolic band with as many electrons and the same conductivity or Seebeck coefficient.", "The values without an axis are for grains of all orientations side by side.", "While one sign of carrier conducts, the coefficient depends on how the relaxation time changes with energy, and not on its length. The second set of values has scattering in proportion to the density of states, which in doped crystals missed measurements by more, nearly always falling short, and sometimes had the wrong sign.", "The highest power factor is sought among the dopings of 10¹⁷ to 10²¹ per cm³ that give the coefficient the carriers' own sign, and leave the Fermi level within 0.5 eV of the gap.", "Doping only moves the Fermi level in the static crystal's bands, which is crude at 10²¹ per cm³. Phonon drag and polarons are left out, and whether the crystal can be so doped or so heated isn't calculated.", "The remaining notes are on the crystal's structure and ground state.", "Without spin–orbit coupling, a wide gap in r²SCAN+rVV10 of an oxide of Bi is typically within about 10% of the measured edge of absorption.", "With spin–orbit coupling a gap in r²SCAN+rVV10 is usually too narrow, so it needn't be nearer the real one than the gap without."], "caution": "The crystal's structure or ground state is in some doubt; see the notes after the results.", "structure": {"cell": {"a": 11.324, "b": 16.244, "c": 5.475}, "sites": [["Bi", "4c", 0.1193, 0.25, 0], ["Bi", "4c", 0.379, 0.25, 0.4682], ["Bi", "8d", 0.1113, 0.0851, 0.4653], ["Se", "8d", 0.3599, 0.0852, 0.9533], ["O", "4a", 0, 0, 0.2499], ["O", "4c", 0.2045, 0.25, 0.3635], ["O", "8d", 0.0109, 0.1625, 0.1958], ["O", "8d", 0.2301, 0.0548, 0.0796], ["O", "8d", 0.3029, 0.1565, 0.7525], ["O", "8d", 0.4221, 0.1452, 0.1732]], "relaxed_in": "r²SCAN+rVV10", "starting_structure": "a measured one from the Crystallography Open Database"}, "values": {"net_doping_per_cm3": [1e+18, 1e+19, 1e+20, 1e+21], "seebeck_coefficient_microvolt_per_K": {"300 K": [-567, -370, -181, -41], "600 K": [-644, -446, -250, -75], "900 K": [-685, -487, -290, -102]}, "seebeck_coefficient_with_scattering_by_density_of_states_microvolt_per_K": {"300 K": [-523, -327, -147, -24], "600 K": [-607, -409, -216, -43], "900 K": [-648, -450, -253, -64]}, "seebeck_coefficient_by_axis_microvolt_per_K": {"a": {"300 K": [-572, -375, -184, -14], "600 K": [-642, -444, -247, -83], "900 K": [-692, -494, -298, -129]}, "b": {"300 K": [-565, -368, -182, -64], "600 K": [-657, -459, -265, -96], "900 K": [-704, -506, -310, -123]}, "c": {"300 K": [-567, -370, -180, -40], "600 K": [-642, -444, -248, -69], "900 K": [-680, -482, -285, -94]}}, "conductivity_over_relaxation_time_1e18_per_ohm_m_s": {"300 K": [0.018, 0.18, 1.7, 13], "600 K": [0.016, 0.16, 1.5, 12], "900 K": [0.014, 0.14, 1.3, 11]}, "conductivity_over_relaxation_time_by_axis_1e18_per_ohm_m_s": {"a": {"300 K": [0.0049, 0.049, 0.49, 3.3], "600 K": [0.0043, 0.043, 0.42, 3.1], "900 K": [0.0038, 0.038, 0.37, 3.0]}, "b": {"300 K": [0.0072, 0.071, 0.68, 6.2], "600 K": [0.0065, 0.065, 0.64, 6.0], "900 K": [0.006, 0.06, 0.6, 5.4]}, "c": {"300 K": [0.042, 0.42, 4.0, 31], "600 K": [0.036, 0.36, 3.5, 28], "900 K": [0.031, 0.31, 3.0, 23]}}, "fermi_level_above_the_conduction_band_bottom_eV": {"300 K": [-0.11, -0.05, 0.02, 0.19], "600 K": [-0.27, -0.15, -0.03, 0.17], "900 K": [-0.46, -0.28, -0.09, 0.15]}, "conductivity_mass_in_electron_masses": {"300 K": [1.6, 1.6, 1.6, 2.1], "600 K": [1.8, 1.8, 1.8, 2.3], "900 K": [2.1, 2.1, 2.1, 2.7]}, "seebeck_mass_in_electron_masses": {"300 K": [1.8, 1.8, 1.7, 1.4], "600 K": [1.6, 1.6, 1.6, 1.3], "900 K": [1.5, 1.5, 1.4, 1.2]}, "highest_power_factor_over_relaxation_time_1e10_W_per_m_K2_s": {"300 K": 5.8, "600 K": 11, "900 K": 15}, "doping_at_that_power_factor_per_cm3": {"300 K": 1e+20, "600 K": 3e+20, "900 K": 4e+20}, "seebeck_coefficient_at_that_power_factor_microvolt_per_K": {"300 K": -158, "600 K": -169, "900 K": -181}, "gap_of_these_bands_eV": 3.0}, "ground_state": {"method": "r²SCAN+rVV10", "program": "dft", "energy_above_hull_meV_per_atom": 0, "magnetic_order": "none"}, "notes_on_the_results": {"notes": ["The bands have a gap of 3.00 eV, against a gap of 3.35 eV without spin–orbit coupling.", "Within 0.3 eV of their bottom, the conduction bands have minima at the zone-boundary point k = (0.5, 0, 0) (one valley), at a point near k = (0.28, 0, 0) (2 valleys, with one spin, 0.13 eV higher) and at the zone-boundary point k = (0.5, 0, 0) (one valley, with one spin, 0.16 eV higher). Here k is in the reciprocal axes of the conventional cell. Valleys with a barrier of under 15 meV between them count as one. Where the coupling parts the spins, a valley that is named for a point may lie beside it. Where two bands cross, the interpolation can make the crossing look like a valley.", "The sums count the calculated bands' states within 1.2 eV of the band edges, with BoltzTraP2's limit on the Fermi function's argument (fd._FD_XMAX) set to 60. For the second set, our script finds the mean squared velocity at each energy in bins of 0.005 meV, on up to eight randomly shifted k-meshes.", "BoltzTraP2 interpolated the bands from 630 k-points that symmetry leaves distinct, and misses further points near the edges by about 1 meV. The crystal's lattice planes lie up to 11.3 Å apart, so each k-point near a band edge was put on a line of 16 across the zone, at right angles to those planes. As a check, the sums were repeated with lines of half as many, and with a Fourier series that is smoother from one line to the next, each time with other random shifts. That changes the given tables of Seebeck coefficients and conductivities by 3% or less, with a coefficient's size taken as at least 86 μV/K and at most 500.", "The remaining notes are on the crystal's structure and ground state.", "The ground state's band edges weren't searched for again with spin–orbit coupling, so its gap with that may be too wide."]}, "run_times": {"this_property": ["r²SCAN single point, 2 runs (32 atoms): 33 s (24 k-points) and 1.7 min (96 k-points) on 4 vCPUs (Intel Xeon 6975P-C).", "r²SCAN single point with band energies, 3 runs (32 atoms, 24 k-points): from 38 s (bands at 15 k-points) to 1.9 min (bands at 50 k-points) on 4 vCPUs, summing to 4.2 min.", "r²SCAN+SOC single point with band energies, 7 runs (32 atoms, 24 k-points): from 79 s (bands at 28 k-points) to 10 min (bands at 118 k-points) on 16 vCPUs, summing to 31 min.", "BoltzTraP2, band interpolation and Boltzmann transport, 3 runs (32 atoms, 44 bands): from 39 s to 47 s (both of those: 630 irreducible k-points) on 4 vCPUs (AMD EPYC), summing to 2.1 min.", "BoltzTraP2, band interpolation and search for valleys (32 atoms, 44 bands, 163 irreducible k-points): 3 s on 4 vCPUs (AMD EPYC).", "Together these used 8.9 vCPU-hours."]}}